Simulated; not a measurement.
{"formula": "Ca3MgGa", "space_group": "Cmcm", "property": "plasma frequency and Fermi velocity", "method": {"name": "r²SCAN", "program": "The DFT code and BoltzTraP2 26.3.1", "known_error": "In our tests on 28 metals, its plasma frequencies missed the measured ones by 13% in the median and were mostly too high, most of all in the magnets Fe and FeSn, at 1.7 and 2.6 times the measured."}, "notes": ["BoltzTraP2 interpolated the bands from 2169 irreducible k-points. The sums over the Fermi surface are at 300 K, without spin–orbit coupling. The plasma frequency is Drude's, unscreened. All electrons are taken to have one mean free path λ, which isn't calculated. Correlations that make electrons heavier are left out."], "structure": {"cell": {"a": 5.349, "b": 21.014, "c": 5.349}, "sites": [["Ca", "4c", 0, 0.0718, 0.25], ["Ca", "4c", 0, 0.2502, 0.25], ["Ca", "4c", 0, 0.4295, 0.25], ["Mg", "4c", 0, 0.6602, 0.25], ["Ga", "4c", 0, 0.839, 0.25]], "relaxed_in": "r²SCAN", "starting_structure": "a calculated one from the Alexandria database"}, "values": {"plasma_frequency_eV": 3.28, "rms_fermi_velocity_1e5_m_per_s": 4.45, "resistivity_times_mean_free_path_1e-16_ohm_m2": 21.6, "lowest_plasma_frequency_eV": 3.17, "highest_plasma_frequency_eV": 3.48, "resistivity_times_mean_free_path_along_best_axis_1e-16_ohm_m2": 20.8, "resistivity_times_mean_free_path_along_worst_axis_1e-16_ohm_m2": 22.7}, "ground_state": {"method": "r²SCAN", "program": "dft", "energy_above_hull_meV_per_atom": 70, "magnetic_order": "none"}, "notes_on_the_results": {"notes": ["The plasma frequency is 3.48 eV along b, 3.18 along a and 3.17 along c, with a root mean square of 3.28. On their own k-mesh, these sums have 0.62 states per eV and atom at the Fermi level.", "The resistivity times λ is 20.8 × 10⁻¹⁶ Ω m² along b, 21.5 along c and 22.7 along a, with a harmonic mean of 21.6."]}, "run_times": {"this_property": ["r²SCAN single point with band energies, 9 runs (10 atoms, 144 k-points): from 8 s (bands at 56 k-points) to 47 s (bands at 2,169 k-points) on 16 vCPUs (AMD EPYC), summing to 3.5 min.", "BoltzTraP2, band interpolation and Boltzmann transport, 5 runs (10 atoms, 8 bands): from 4 s (56 irreducible k-points) to 38 s (2,169 irreducible k-points) on 4 vCPUs (AMD EPYC), summing to 61 s.", "Together these used 60 vCPU-minutes."]}}